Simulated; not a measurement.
{"formula": "TiV3Al2C2", "space_group": "P3m1", "property": "orbital make-up of the electronic states", "method": {"name": "r²SCAN, with Löwdin's projections of the states", "program": "our DFT code", "known_error": "In our tests on 61 crystals, our DFT code and VASP agreed within 0.05 eV on a centre and 1 point on a share nine times in ten, but another choice of orbitals often changes a share by 10 to 60% of itself, and typically moves a centre by 0.1 eV, or by 0.3 for an early metal's d and 0.7 for a metal's p."}, "notes": ["Our DFT code projects the states on free atoms' orbitals, made orthogonal by Löwdin's method, and our own script averages over energy, so counts and shares are approximate.", "A shell's centre is the mean energy of the middle 80% of its filled states, over all its element's atoms, and its marks are the means around their 10% and 90% points. Its count includes its share of the bonds, so a formally empty shell has one too.", "Energies are from the Fermi level, and states are counted down to −17 eV. A shell may have gaps between its marks, so its centre is a mean and needn't be a level. Weight in a distant band can pull a mark far out, and the centre too.", "Densities of states are of both spins, and are converged to about 5%, except beside narrow peaks and in dips. Those at the Fermi level are averaged over about 0.1 eV, so beside a steep edge they take in its tail.", "The rest of the states lies in shells that aren't named, such as most elements' outer s, or in no orbital, as between the atoms. Most metals' empty p shells aren't projected on, so their neighbours' counts and shares take in part of that weight."], "structure": {"cell": {"a": 2.919, "c": 13.302}, "sites": [["Ti", "1a", 0, 0, 0], ["V", "1a", 0, 0, 0.3344], ["V", "1b", "1/3", "2/3", 0.5012], ["V", "1b", "1/3", "2/3", 0.8249], ["Al", "1a", 0, 0, 0.6629], ["Al", "1b", "1/3", "2/3", 0.1729], ["C", "1c", "2/3", "1/3", 0.4176], ["C", "1c", "2/3", "1/3", 0.9079]], "relaxed_in": "r²SCAN", "starting_structure": "a calculated one, made by putting other elements into a structure from the Materials Project or the Crystallography Open Database and relaxing it with the learned potential PET-OMat"}, "values": {"filled_shells": {"Ti 3d": {"electrons_per_atom": 2.9, "centre_eV": -2.47, "lower_mark_eV": -6.7, "upper_mark_eV": -0.5}, "V 3d": {"electrons_per_atom": 3.9, "centre_eV": -2.54, "lower_mark_eV": -6.2, "upper_mark_eV": -0.5}, "Al 3p": {"electrons_per_atom": 2.3, "centre_eV": -3.25, "lower_mark_eV": -7.1, "upper_mark_eV": -1.2}, "C 2p": {"electrons_per_atom": 3.3, "centre_eV": -4.35, "lower_mark_eV": -5.9, "upper_mark_eV": -2.9}}, "states_at_the_fermi_level_per_eV_per_atom": 0.52, "mean_states_per_eV_per_atom_in_ranges_from_the_fermi_level": {"−1.5 to 0 eV": 0.5, "−0.3 to 0 eV": 0.46, "0 to 0.3 eV": 0.49, "0 to 1.5 eV": 0.69}, "shares_at_the_fermi_level_percent": {"V 3d": 70, "Ti 3d": 18, "Al 3p": 6, "C 2p": 2, "the rest": 4}, "states_at_the_fermi_level_per_eV_per_atom_of_its_element": {"Ti 3d": 0.74, "V 3d": 0.96, "Al 3p": 0.12, "C 2p": 0.049}}, "ground_state": {"method": "r²SCAN", "program": "our DFT code", "energy_above_hull_meV_per_atom": 5, "magnetic_order": "none"}, "notes_on_the_results": {"notes": ["Within 1.5 eV of the Fermi level the density of states, per eV and atom and averaged over about 0.1 eV, is highest (1.05) at the upper end of that range. Within 1.5 eV of the Fermi level it is lowest (0.33) at −0.45 eV."]}, "run_times": {"this_property": ["Our DFT code, r²SCAN single point with density of states (8 atoms, 588 k-points, 3,380-point k-mesh for the density of states): 18 s on 16 vCPUs (AMD EPYC)."]}}